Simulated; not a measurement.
{"formula": "LaPd7", "space_group": "Fm-3m", "property": "relaxed structure and formation energy", "method": {"name": "r²SCAN", "program": "dft", "known_error": "On alloys and other crystals with few anions or none in our tests, it missed measured formation enthalpies by 0.05 eV per atom and volumes by 1.5% on average. Its competing phases and elements may have used any of our builds. Put on one zero, their energies agreed within 0.13 meV per atom in nine of ten, but about one magnetic run in fifty ended in another state."}, "notes": ["A learned potential took the relaxation's first steps, and DFT finished it. No distortion of lower symmetry was looked for, except any that an order of spins or orbitals brings, so the crystal may be unstable against one.", "The hull is built from a list of measured and predicted phases of these elements, in the same method. Most of those were relaxed by a learned potential and then loosely by DFT, which in a few left the potential's cell as it was.", "In our tests the cohesive energies of 22 transition metals missed by 0.4 eV per atom on average, and a compound carries its elements' errors in proportion.", "The states at the Fermi level are averaged over about 0.1 eV.", "A label such as Pd1 counts that element's sites, in the structure's order.", "Our list of phases has no other structure of this formula, so none was compared."], "values": {"formation_energy_eV_per_atom": -0.422, "energy_above_hull_meV_per_atom": 23, "cohesive_energy_eV_per_atom": 4.5, "band_gap_eV": 0.0, "states_at_fermi_level_per_eV_per_atom": 0.89, "unenhanced_sommerfeld_coefficient_mJ_per_K2_per_mol_of_atoms": 2.1, "density_g_per_cm3": 11.06, "volume_Å3_per_atom": 16.59, "magnetic_order": "none", "dimensions_of_bonding": 3, "is_polar": false, "nearest_neighbours_Å": {"La–Pd": 2.86, "Pd–Pd": 2.86}, "neighbours": {"La": "12 Pd at 2.86 Å [cuboctahedron]", "Pd1": "12 Pd at 2.86 Å [cuboctahedron]", "Pd2": "2 La at 2.86 Å and 10 Pd at 2.86 Å [cuboctahedron]"}, "lowest_mixture_of_other_formulas": [{"formula": "LaPd5", "space_group": "P6/mmm", "share_of_atoms": 0.75, "formation_energy_eV_per_atom": -0.594, "structure_is_from": "the Materials Project"}, {"formula": "Pd", "share_of_atoms": 0.25}], "energy_above_that_mixture_meV_per_atom": 23}, "structure": {"cell": {"a": 8.097}, "sites": [["La", "4a", 0, 0, 0], ["Pd", "4b", 0.5, 0.5, 0.5], ["Pd", "24d", 0, 0.25, 0.25]], "relaxed_in": "r²SCAN", "before_relaxation": {"source": "a calculated one from the Alexandria database", "space_group": "Fm-3m", "cell": {"a": 8.169}, "sites": [["La", "4a", 0, 0, 0], ["Pd", "4b", 0.5, 0.5, 0.5], ["Pd", "24d", 0, 0.25, 0.25]]}}, "notes_on_the_results": {"notes": ["The formation energy is relative to double hcp La and fcc Pd (ferromagnetic in r²SCAN, unlike the real metal; the moments lower that metal by about 10 meV per Pd atom).", "The relaxed crystal is itself among the listed phases, one built by analogy with a form of CePd₇.", "No lower state came from starting with parallel or opposed spins. The first, coarse run had moments, which died in the relaxation."]}, "run_times": {"relaxation_and_ground_state": ["The learned potential PET-MAD, first guess at the structure, which DFT may not use (8 atoms): 11 s on 4 vCPUs (AMD EPYC).", "r²SCAN single point, 10 runs (8 atoms): from 6 s (6×6×6 k-mesh, light settings) to 13 s (6×6×6 k-mesh, spin-polarised, light settings) on 4 vCPUs (AMD EPYC), summing to 88 s.", "r²SCAN relaxation, 2 runs (8 atoms, 7×7×7 k-mesh, spin-polarised, 4 steps): 8 to 9 s each on 16 vCPUs (AMD EPYC).", "r²SCAN single point with band energies (8 atoms, 7×7×7 k-mesh, bands at 72 k-points): 12 s on 4 vCPUs (AMD EPYC).", "Together these used 12 vCPU-minutes."]}}